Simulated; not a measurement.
{"formula": "VW2Mo", "space_group": "Immm", "property": "optical response and colour of a metal", "method": {"name": "r²SCAN", "program": "dft", "known_error": "In our tests on 21 metals, its reflectance near 633 nm missed the measured one by 4 percentage points in the median, but by 19 to 28 in copper, TiN and AuAl₂, and in an earlier test by 38 in VN."}, "notes": ["The spectrum is that of independent particles, without local fields or spin–orbit coupling. The free electrons' damping isn't calculated, but taken as 0.1 eV. The transitions between bands are smeared by 0.1 eV, and their lifetimes, which would smooth peaks and dips, are left out.", "A reflectance is a flat surface's at normal incidence, and the colour is that of its mirror reflection in daylight. They and ε are means over polarisations. The film is free-standing and has that mean ε, and the sunlight is AM1.5G. The sphere is far smaller than the wavelength, and a value for a range is a mean over photon energy.", "The lowest plasmon is taken as the first energy at which ε₁ rises through zero with an ε₂ under 2, or under 5 if that zero is sharp. The strongest peak of energy loss can lie far higher. Over 8 eV ε₁ often grazes zero, so the plasmon can be many eV wide, and another zero could have counted. Its energy hasn't been tested against measurement."], "structure": {"cell": {"a": 3.119, "b": 4.413, "c": 8.812}, "sites": [["V", "2a", 0, 0, 0], ["W", "4j", 0.5, 0, 0.2499], ["Mo", "2c", 0.5, 0.5, 0]], "relaxed_in": "r²SCAN", "starting_structure": "a calculated one from the Alexandria database"}, "values": {"unscreened_plasma_energy_of_free_electrons_eV": 6.88, "least_unscreened_plasma_energy_over_polarisations_eV": 6.69, "polarisation_of_plasmon_and_onset": "none, as they are those of the mean ε", "lowest_plasmon_eV": 10.94, "interband_onset_eV": null, "reflectance_percent": {"450 nm": 56, "550 nm": 56, "633 nm": 58, "650 nm": 59}, "permittivity_at_633_nm": {"ε1": -0.52, "ε2": 26}, "interband_ε2": {"0.5 eV": 34, "0.75 eV": 32, "1 eV": 38, "1.25 eV": 38, "1.5 eV": 33, "2 eV": 25, "3 eV": 20, "5 eV": 23}, "plasmonic_quality_−ε1/ε2_at_633_nm": 0.02, "colour_CIELAB": {"L*": 80, "a*": 1, "b*": 0, "C*": 1}, "sunlight_absorbed_by_an_opaque_piece_percent": 36, "daylight_through_a_10_nm_film_percent": 17, "width_of_hyperbolic_range_eV": 0.0, "absorption_of_a_small_sphere_in_water_um2_per_um3": {"400 to 700 nm": 11, "700 to 1350 nm": 4.0}, "mean_interband_ε2_from_800_to_2500_nm": 35}, "ground_state": {"method": "r²SCAN", "program": "dft", "energy_above_hull_meV_per_atom": 7, "magnetic_order": "none"}, "notes_on_the_results": {"notes": ["The free electrons' plasma energy is 6.88 eV (7.0 along a, 6.9 along b and 6.7 along c). The mean ε₁ first rises through zero at 2.04 eV, but with an ε₂ of 25 that is too damped to count as a plasmon. The lowest zero that is sharp, or has little loss, is the plasmon at 10.94 eV.", "Up to 8 eV, the mean ε₂ of the transitions between bands has local peaks of 39 at 1.1 eV and 25 at 4.7 eV. It is already over 1 at 0.3 eV, the lowest energy that is looked at, so no onset is given. A clear window, in which it stays under 1 just above the plasmon, is looked for only where the plasmon lies under 5 eV.", "At 633 nm, by axis, ε is −1.2 + 25i along a, −0.62 + 26i along b and 0.28 + 27i along c.", "The absorption of a small sphere of it in water has no strong, clear peak between 0.5 and 5 eV, but rises to 22 μm² per μm³ by 5 eV. The sphere's plasmon needs ε₁ near −3.5 and a small ε₂.", "From 3.01 eV to 3.32 eV, ε₁ is negative for one polarisation and positive for another, and that is the widest of several such stretches. But to count as hyperbolic it has to be larger in size than ε₂ in both, and no such range is 0.05 eV wide. Within that stretch it comes nearest at 3.13 eV, where ε is −0.13 + 19i along a, −1.2 + 19i along b and 1.1 + 18i along c."]}, "run_times": {"this_property": ["r²SCAN single point with independent-particle optics (4 atoms, 1,024 k-points, 69 bands, k·p interpolation between the k-points): 83 s on 4 vCPUs (AMD EPYC)."]}}